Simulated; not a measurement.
{"material": "amorphous SiO₂ on Ga₂AsP", "family": "amorphous insulators on silicon, germanium and other cubic channels", "design": {"channel": "Ga2AsP", "host": "Si", "guest": null, "share": 0.5, "nitrogen": 0}, "what": "one periodic stack of amorphous SiO₂ and Ga₂AsP(001), with two interfaces", "formula": "Ga48As20O106P20Si47", "method": "A stack is periodic, with two abrupt interfaces on Ga₂AsP(001), and has no native oxide, interlayer, hydrogen or fixed charge. Both of the channel's faces end in Ga. The insulator has just enough extra anions to take the electrons of the faces' cut bonds. The channel is an unstrained, ordered cell of eight atoms, and not a random alloy. The insulator was melted and quenched between the faces by the learned potential PET-MAD, with every mass set to 25 u, under restraints that keep the channel whole, its back bonds free of anions, the anions apart and the film unpolarised. Then r²SCAN relaxed it for up to about eight steps at one k-point, with the channel's inner planes held, and lined up the two sides by the potentials at their atoms. The insulator's edges are medians over 6 cells of the glass alone, which PET-MAD quenched and r²SCAN relaxed. They are from PBE0 with 1/ε∞ of exact exchange, in one snapshot of PET-MAD's zero-point and 300 K vibrations. The channel's edges are HSE06's at r²SCAN's lattice, with the valence edge raised as spin–orbit coupling raises r²SCAN's. The code is our DFT code, but for the channel's lattice and spin–orbit shift and the glass's ε∞, which are VASP's.", "check_against_measurements": {"summary": "This method failed its check, against internal photoemission from one group on 12 channels and photoemission from seven groups on silicon. Between channels, a change in the insulator's conduction edge over the channel's valence edge was 0.68 eV off (root mean square), where 0.5 was allowed and predicting no change gives 0.70. A change of insulator was 0.69 eV off for electrons, against 0.64, and 0.87 for holes, against 0.92. Without silica, both were about twice as far off as predicting no change. Against internal photoemission, the conduction edges of insulators other than silica lay 0.5 eV too low on silicon, on average, and 0.5 eV too high on germanium. Barriers for holes were 0.7 eV too high on average, and Al₂O₃'s and HfO₂'s on silicon 0.9 to 2.3 eV too high. Nine of the alloy channels weren't compared, SiGe among them. The channel's gap, which the barrier for electrons subtracts, is unchecked, as are the density, the permittivity and the bonds.", "properties": {}}, "caveats": ["The potential feels no long-range field, and it sets where the ions near the interface end up, and so the interface's dipole. Melting eight pairs again in r²SCAN moved their mean barriers by up to 0.7 eV, and the standard errors leave that out.", "A stack has a gap if r²SCAN gives it over 0.3 eV at its one k-point. The others are averaged in, and the mean is unsound if they are the majority.", "By our own rule, a cell is partly crystallised if its cations' strongest Bragg peak is over half a perfect crystal's. Glassy ones have 0.15 to 0.4 of it, and some lie between.", "The hybrid's gaps of these glasses can miss those of real films by about 2 eV either way. Silica's is 9.9 eV against a measured 8.9 (Afanas'ev and Stesmans, 2000)."], "this_stack": {"electron_barrier_ev": 3.637, "hole_barrier_ev": 4.378, "r2scan_gap_at_one_k_point_ev": 1.779}, "mean_of_all_stacks": {"electron_barrier_ev": 3.766, "hole_barrier_ev": 4.249, "percent_with_a_gap": 90.0}, "partly_crystallised": false, "strongest_bragg_peak_of_the_cations": 0.195, "mean_atom_of_the_channel_faces": {"bonds_to_insulator_anions": 1.938, "bonds_to_insulator_cations": 0.125, "bonds_along_the_face": 0.0, "share_with_under_four_bonds": 0.062}, "largest_force_left_ev_angstrom": 0.041, "quench_ps": 13.8, "structure_from_learned_potential": {"lattice_angstrom": [[11.115, 0.0, 0.0], [0.0, 11.115, 0.0], [0.0, 0.0, 33.187]], "sites_fractional": [["Ga", 0.0148, 0.0093, 0.4019], ["Ga", 0.2227, 0.2334, 0.4235], ["Ga", 0.0177, 0.5201, 0.4269], ["Ga", 0.2267, 0.7388, 0.4221], ["Ga", 0.5182, 0.9968, 0.4117], ["Ga", 0.7299, 0.244, 0.4161], ["Ga", 0.5215, 0.5033, 0.4098], ["Ga", 0.7436, 0.7214, 0.4295], ["P", 0.1212, 0.3758, 0.3818], ["As", 0.374, 0.1299, 0.3795], ["P", 0.143, 0.873, 0.3731], ["As", 0.376, 0.6324, 0.3788], ["P", 0.6303, 0.3718, 0.372], ["As", 0.8737, 0.1411, 0.3722], ["P", 0.6363, 0.8587, 0.3781], ["As", 0.8765, 0.6213, 0.3811], ["Ga", 0.0102, 0.2605, 0.3342], ["Ga", 0.2556, 0.0062, 0.3339], ["Ga", 0.0035, 0.7486, 0.3366], ["Ga", 0.2462, 0.4993, 0.3376], ["Ga", 0.4996, 0.2471, 0.3338], ["Ga", 0.747, 0.9966, 0.3358], ["Ga", 0.5064, 0.7518, 0.3352], ["Ga", 0.7541, 0.5054, 0.3346], ["P", 0.125, 0.125, 0.2931], ["As", 0.375, 0.375, 0.2931], ["P", 0.125, 0.625, 0.2931], ["As", 0.375, 0.875, 0.2931], ["P", 0.625, 0.125, 0.2931], ["As", 0.875, 0.375, 0.2931], ["P", 0.625, 0.625, 0.2931], ["As", 0.875, 0.875, 0.2931], ["Ga", 0.0044, 0.0, 0.2512], ["Ga", 0.2456, 0.25, 0.2512], ["Ga", 0.0044, 0.5, 0.2512], ["Ga", 0.2456, 0.75, 0.2512], ["Ga", 0.5044, 0.0, 0.2512], ["Ga", 0.7456, 0.25, 0.2512], ["Ga", 0.5044, 0.5, 0.2512], ["Ga", 0.7456, 0.75, 0.2512], ["P", 0.125, 0.375, 0.2093], ["As", 0.375, 0.125, 0.2093], ["P", 0.125, 0.875, 0.2093], ["As", 0.375, 0.625, 0.2093], ["P", 0.625, 0.375, 0.2093], ["As", 0.875, 0.125, 0.2093], ["P", 0.625, 0.875, 0.2093], ["As", 0.875, 0.625, 0.2093], ["Ga", 0.0044, 0.25, 0.1675], ["Ga", 0.2456, 0.0, 0.1675], ["Ga", 0.0044, 0.75, 0.1675], ["Ga", 0.2456, 0.5, 0.1675], ["Ga", 0.5044, 0.25, 0.1675], ["Ga", 0.7456, 0.0, 0.1675], ["Ga", 0.5044, 0.75, 0.1675], ["Ga", 0.7456, 0.5, 0.1675], ["P", 0.125, 0.125, 0.1256], ["As", 0.375, 0.375, 0.1256], ["P", 0.125, 0.625, 0.1256], ["As", 0.375, 0.875, 0.1256], ["P", 0.625, 0.125, 0.1256], ["As", 0.875, 0.375, 0.1256], ["P", 0.625, 0.625, 0.1256], ["As", 0.875, 0.875, 0.1256], ["Ga", 0.0007, 0.0052, 0.083], ["Ga", 0.2527, 0.242, 0.0851], ["Ga", 0.0028, 0.4986, 0.0848], ["Ga", 0.2483, 0.7521, 0.0816], ["Ga", 0.5087, 0.9908, 0.0841], ["Ga", 0.7545, 0.2501, 0.0833], ["Ga", 0.4972, 0.5095, 0.0824], ["Ga", 0.7463, 0.7485, 0.0846], ["P", 0.1412, 0.3821, 0.0483], ["As", 0.3712, 0.1057, 0.0426], ["P", 0.1247, 0.8851, 0.0394], ["As", 0.3823, 0.6459, 0.0342], ["P", 0.6208, 0.3742, 0.0464], ["As", 0.8928, 0.141, 0.0388], ["P", 0.6389, 0.8781, 0.0426], ["As", 0.859, 0.612, 0.0405], ["Ga", 0.0451, 0.2689, 0.9992], ["Ga", 0.2308, 0.0308, 0.9904], ["Ga", 0.0188, 0.7249, 0.0121], ["Ga", 0.2403, 0.5101, 0.0022], ["Ga", 0.5157, 0.2302, 0.0084], ["Ga", 0.7345, 0.0307, 0.0024], ["Ga", 0.5376, 0.7727, 0.9896], ["Ga", 0.7085, 0.4966, 0.9978], ["O", 0.2707, 0.6794, 0.6275], ["O", 0.2724, 0.2935, 0.4707], ["Si", 0.8547, 0.0113, 0.6647], ["O", 0.2835, 0.1414, 0.5885], ["Si", 0.0228, 0.5103, 0.948], ["O", 0.1438, 0.0037, 0.8761], ["O", 0.9326, 0.3628, 0.6394], ["Si", 0.0408, 0.255, 0.5437], ["O", 0.6923, 0.6408, 0.9028], ["O", 0.3194, 0.6211, 0.7025], ["O", 0.7926, 0.2319, 0.9258], ["Si", 0.2835, 0.9379, 0.7549], ["O", 0.3172, 0.4847, 0.8449], ["O", 0.6371, 0.5961, 0.4484], ["O", 0.5875, 0.2747, 0.8908], ["O", 0.7671, 0.4847, 0.5253], ["O", 0.9146, 0.3195, 0.5354], ["Si", 0.6214, 0.582, 0.6347], ["O", 0.4129, 0.1983, 0.7623], ["O", 0.0543, 0.2226, 0.5904], ["Si", 0.5531, 0.5092, 0.7663], ["O", 0.0926, 0.6002, 0.9826], ["Si", 0.1129, 0.0365, 0.4877], ["O", 0.6815, 0.5322, 0.6751], ["O", 0.8857, 0.5697, 0.9414], ["Si", 0.3652, 0.9053, 0.6788], ["O", 0.2883, 0.7918, 0.7622], ["O", 0.9724, 0.5525, 0.5513], ["O", 0.4686, 0.2787, 0.6111], ["Si", 0.3557, 0.1508, 0.8036], ["O", 0.226, 0.4276, 0.9544], ["O", 0.6794, 0.2124, 0.6356], ["Si", 0.7416, 0.8163, 0.6023], ["O", 0.1326, 0.3592, 0.5301], ["O", 0.1899, 0.1944, 0.9705], ["O", 0.6304, 0.1436, 0.9851], ["O", 0.3101, 0.013, 0.7957], ["O", 0.6541, 0.2909, 0.5614], ["O", 0.3772, 0.0077, 0.6447], ["O", 0.2474, 0.5619, 0.7742], ["O", 0.9077, 0.642, 0.8669], ["Si", 0.4375, 0.2805, 0.7234], ["O", 0.0283, 0.9166, 0.4875], ["Si", 0.7544, 0.4624, 0.7097], ["Si", 0.6632, 0.4353, 0.5547], ["O", 0.2471, 0.8999, 0.5896], ["O", 0.5304, 0.877, 0.8794], ["Si", 0.0477, 0.1123, 0.8696], ["Si", 0.1225, 0.2766, 0.8332], ["O", 0.7527, 0.0758, 0.6937], ["Si", 0.3602, 0.9095, 0.4915], ["O", 0.4908, 0.407, 0.7389], ["O", 0.2978, 0.6991, 0.5524], ["O", 0.6595, 0.4353, 0.946], ["Si", 0.1818, 0.8885, 0.9035], ["O", 0.9108, 0.1228, 0.6402], ["O", 0.113, 0.0979, 0.4414], ["O", 0.4631, 0.6634, 0.4943], ["Si", 0.3767, 0.6618, 0.6598], ["Si", 0.964, 0.6515, 0.587], ["O", 0.9253, 0.0723, 0.8901], ["Si", 0.7098, 0.1069, 0.478], ["O", 0.9063, 0.9009, 0.4211], ["O", 0.8503, 0.7417, 0.5817], ["O", 0.1059, 0.241, 0.6691], ["O", 0.7916, 0.9153, 0.6345], ["O", 0.4474, 0.9147, 0.5311], ["O", 0.6942, 0.5097, 0.7522], ["Si", 0.2631, 0.3772, 0.5098], ["O", 0.6409, 0.0941, 0.4332], ["O", 0.6669, 0.4975, 0.5984], ["O", 0.4344, 0.9255, 0.4514], ["O", 0.7433, 0.3166, 0.7056], ["O", 0.6167, 0.0614, 0.5112], ["O", 0.2226, 0.8561, 0.6796], ["Si", 0.2055, 0.3483, 0.6681], ["O", 0.1333, 0.6443, 0.837], ["O", 0.505, 0.4971, 0.8944], ["Si", 0.4355, 0.7702, 0.8851], ["O", 0.9604, 0.5932, 0.6321], ["O", 0.6951, 0.0275, 0.8988], ["Si", 0.3237, 0.6557, 0.5078], ["Si", 0.1167, 0.9592, 0.6873], ["Si", 0.3364, 0.2791, 0.5915], ["Si", 0.9794, 0.4825, 0.6633], ["Si", 0.2231, 0.7555, 0.5895], ["O", 0.8399, 0.0111, 0.9602], ["O", 0.2566, 0.3601, 0.6221], ["O", 0.3922, 0.9623, 0.7225], ["Si", 0.3329, 0.6561, 0.7498], ["O", 0.2504, 0.0025, 0.4982], ["O", 0.0764, 0.7851, 0.8996], ["O", 0.9489, 0.4699, 0.4733], ["O", 0.4486, 0.678, 0.8479], ["O", 0.5415, 0.4808, 0.8145], ["O", 0.3018, 0.8239, 0.8868], ["O", 0.1215, 0.4674, 0.6761], ["Si", 0.5707, 0.9699, 0.9145], ["O", 0.4705, 0.6959, 0.9272], ["O", 0.663, 0.88, 0.5664], ["O", 0.7492, 0.2461, 0.471], ["O", 0.1205, 0.6366, 0.4413], ["O", 0.551, 0.4888, 0.5298], ["O", 0.2071, 0.9283, 0.9495], ["O", 0.8266, 0.0233, 0.484], ["O", 0.1025, 0.4159, 0.8206], ["Si", 0.2603, 0.0231, 0.6155], ["Si", 0.5913, 0.2132, 0.5973], ["O", 0.2495, 0.2432, 0.8137], ["Si", 0.4543, 0.5319, 0.8499], ["O", 0.344, 0.2646, 0.9062], ["O", 0.4072, 0.3155, 0.9795], ["O", 0.97, 0.9456, 0.6877], ["Si", 0.8177, 0.5696, 0.8967], ["O", 0.0816, 0.7363, 0.5841], ["O", 0.8073, 0.7821, 0.4766], ["Si", 0.6785, 0.2017, 0.6843], ["Si", 0.7049, 0.3375, 0.9104], ["O", 0.4712, 0.0773, 0.9163], ["O", 0.2746, 0.5217, 0.5007], ["O", 0.315, 0.3137, 0.6983], ["O", 0.4755, 0.6331, 0.76], ["Si", 0.2004, 0.5262, 0.8186], ["O", 0.0852, 0.5433, 0.9053], ["O", 0.8958, 0.4982, 0.7035], ["O", 0.0317, 0.1616, 0.8226], ["O", 0.1436, 0.0342, 0.6453], ["O", 0.4798, 0.4417, 0.4584], ["O", 0.9879, 0.3784, 0.9636], ["O", 0.4768, 0.5722, 0.6414], ["O", 0.3508, 0.3338, 0.5464], ["O", 0.4461, 0.1583, 0.8418], ["Si", 0.5774, 0.5833, 0.927], ["Si", 0.4634, 0.197, 0.8885], ["O", 0.7853, 0.4315, 0.8828], ["O", 0.1088, 0.2443, 0.8821], ["O", 0.2807, 0.7781, 0.4804], ["Si", 0.5706, 0.9791, 0.5483], ["Si", 0.0001, 0.2337, 0.6351], ["O", 0.6061, 0.6194, 0.9767], ["Si", 0.8117, 0.0864, 0.92], ["Si", 0.5438, 0.5449, 0.4852], ["Si", 0.2925, 0.298, 0.9507], ["O", 0.6581, 0.7202, 0.626], ["O", 0.5758, 0.9018, 0.9575], ["O", 0.5537, 0.0785, 0.5835], ["O", 0.0624, 0.1327, 0.5189], ["Si", 0.0512, 0.658, 0.8767], ["O", 0.1584, 0.9912, 0.734], ["O", 0.4452, 0.7896, 0.6682], ["Si", 0.9089, 0.459, 0.5194], ["Si", 0.8904, 0.8993, 0.4693], ["O", 0.5381, 0.2059, 0.6981]]}, "structure_after_r2scan": {"lattice_angstrom": [[11.115, 0.0, 0.0], [0.0, 11.115, 0.0], [0.0, 0.0, 33.187]], "sites_fractional": [["Ga", 0.0109, 0.0068, 0.4028], ["Ga", 0.2188, 0.2313, 0.4246], ["Ga", 0.0141, 0.5177, 0.4271], ["Ga", 0.2243, 0.7383, 0.4212], ["Ga", 0.5109, 0.9968, 0.4119], ["Ga", 0.7274, 0.2427, 0.4163], ["Ga", 0.5165, 0.5022, 0.4079], ["Ga", 0.7357, 0.72, 0.4293], ["P", 0.1193, 0.3742, 0.3823], ["As", 0.3705, 0.1314, 0.3796], ["P", 0.1397, 0.8731, 0.373], ["As", 0.373, 0.6331, 0.3779], ["P", 0.6298, 0.3711, 0.3718], ["As", 0.8721, 0.1402, 0.3729], ["P", 0.6315, 0.8589, 0.3788], ["As", 0.8731, 0.6211, 0.3816], ["Ga", 0.0091, 0.259, 0.3344], ["Ga", 0.2539, 0.0056, 0.3339], ["Ga", 0.0012, 0.7469, 0.3367], ["Ga", 0.2439, 0.4978, 0.3376], ["Ga", 0.4992, 0.2465, 0.3339], ["Ga", 0.745, 0.9958, 0.3364], ["Ga", 0.5056, 0.7511, 0.3349], ["Ga", 0.7537, 0.5051, 0.3345], ["P", 0.125, 0.125, 0.2931], ["As", 0.375, 0.375, 0.2931], ["P", 0.125, 0.625, 0.2931], ["As", 0.375, 0.875, 0.2931], ["P", 0.625, 0.125, 0.2931], ["As", 0.875, 0.375, 0.2931], ["P", 0.625, 0.625, 0.2931], ["As", 0.875, 0.875, 0.2931], ["Ga", 0.0044, 0.0, 0.2512], ["Ga", 0.2456, 0.25, 0.2512], ["Ga", 0.0044, 0.5, 0.2512], ["Ga", 0.2456, 0.75, 0.2512], ["Ga", 0.5044, 0.0, 0.2512], ["Ga", 0.7456, 0.25, 0.2512], ["Ga", 0.5044, 0.5, 0.2512], ["Ga", 0.7456, 0.75, 0.2512], ["P", 0.125, 0.375, 0.2093], ["As", 0.375, 0.125, 0.2093], ["P", 0.125, 0.875, 0.2093], ["As", 0.375, 0.625, 0.2093], ["P", 0.625, 0.375, 0.2093], ["As", 0.875, 0.125, 0.2093], ["P", 0.625, 0.875, 0.2093], ["As", 0.875, 0.625, 0.2093], ["Ga", 0.0044, 0.25, 0.1675], ["Ga", 0.2456, 0.0, 0.1675], ["Ga", 0.0044, 0.75, 0.1675], ["Ga", 0.2456, 0.5, 0.1675], ["Ga", 0.5044, 0.25, 0.1675], ["Ga", 0.7456, 0.0, 0.1675], ["Ga", 0.5044, 0.75, 0.1675], ["Ga", 0.7456, 0.5, 0.1675], ["P", 0.125, 0.125, 0.1256], ["As", 0.375, 0.375, 0.1256], ["P", 0.125, 0.625, 0.1256], ["As", 0.375, 0.875, 0.1256], ["P", 0.625, 0.125, 0.1256], ["As", 0.875, 0.375, 0.1256], ["P", 0.625, 0.625, 0.1256], ["As", 0.875, 0.875, 0.1256], ["Ga", 0.0009, 0.0046, 0.083], ["Ga", 0.2524, 0.2416, 0.0847], ["Ga", 0.0014, 0.4998, 0.0845], ["Ga", 0.247, 0.7524, 0.0815], ["Ga", 0.5079, 0.9916, 0.0835], ["Ga", 0.7524, 0.2509, 0.0832], ["Ga", 0.4976, 0.5087, 0.082], ["Ga", 0.7455, 0.7484, 0.0845], ["P", 0.1391, 0.3818, 0.048], ["As", 0.366, 0.1021, 0.0417], ["P", 0.122, 0.8823, 0.0389], ["As", 0.3779, 0.6434, 0.0335], ["P", 0.6181, 0.3718, 0.0453], ["As", 0.8929, 0.1414, 0.039], ["P", 0.6385, 0.8772, 0.0422], ["As", 0.8531, 0.6089, 0.04], ["Ga", 0.0433, 0.2673, 0.9991], ["Ga", 0.2224, 0.025, 0.9895], ["Ga", 0.012, 0.7234, 0.0118], ["Ga", 0.234, 0.5087, 0.0008], ["Ga", 0.5117, 0.2263, 0.0079], ["Ga", 0.7363, 0.0308, 0.0027], ["Ga", 0.5318, 0.7676, 0.9913], ["Ga", 0.7031, 0.4928, 0.995], ["O", 0.2596, 0.6767, 0.6265], ["O", 0.2653, 0.2912, 0.4722], ["Si", 0.8438, 0.0104, 0.6648], ["O", 0.2737, 0.1413, 0.5896], ["Si", 0.0098, 0.5076, 0.9482], ["O", 0.1274, 0.9923, 0.8719], ["O", 0.9223, 0.3623, 0.64], ["Si", 0.0303, 0.2548, 0.5442], ["O", 0.68, 0.6343, 0.901], ["O", 0.3078, 0.6149, 0.7014], ["O", 0.7809, 0.2244, 0.9242], ["Si", 0.272, 0.9294, 0.7548], ["O", 0.3058, 0.4748, 0.8435], ["O", 0.6281, 0.5943, 0.4474], ["O", 0.5758, 0.2686, 0.8892], ["O", 0.7568, 0.4832, 0.5238], ["O", 0.9043, 0.3195, 0.5358], ["Si", 0.6102, 0.581, 0.6335], ["O", 0.4057, 0.1876, 0.7619], ["O", 0.044, 0.222, 0.5908], ["Si", 0.5411, 0.5052, 0.7661], ["O", 0.0827, 0.5965, 0.982], ["Si", 0.104, 0.0356, 0.4887], ["O", 0.6714, 0.5293, 0.6734], ["O", 0.8712, 0.5624, 0.9408], ["Si", 0.3533, 0.9001, 0.6786], ["O", 0.2734, 0.7833, 0.7614], ["O", 0.9601, 0.5516, 0.5519], ["O", 0.4594, 0.2784, 0.6118], ["Si", 0.3458, 0.1414, 0.8031], ["O", 0.2225, 0.4238, 0.9537], ["O", 0.6703, 0.2117, 0.6352], ["Si", 0.7309, 0.8157, 0.6025], ["O", 0.1222, 0.3585, 0.5303], ["O", 0.1857, 0.1922, 0.9711], ["O", 0.6261, 0.1372, 0.9851], ["O", 0.3003, 0.0035, 0.7956], ["O", 0.6432, 0.2908, 0.561], ["O", 0.3668, 0.0042, 0.6452], ["O", 0.2353, 0.5528, 0.7729], ["O", 0.8965, 0.6323, 0.8658], ["Si", 0.427, 0.2743, 0.7239], ["O", 0.0197, 0.9155, 0.4881], ["Si", 0.7427, 0.4619, 0.7089], ["Si", 0.6525, 0.4347, 0.5531], ["O", 0.2363, 0.8995, 0.5896], ["O", 0.5156, 0.8716, 0.8786], ["Si", 0.033, 0.1026, 0.8663], ["Si", 0.111, 0.2665, 0.8309], ["O", 0.7419, 0.0751, 0.6937], ["Si", 0.3504, 0.91, 0.4918], ["O", 0.4789, 0.4008, 0.7397], ["O", 0.2898, 0.7013, 0.5517], ["O", 0.6488, 0.4271, 0.945], ["Si", 0.166, 0.883, 0.9017], ["O", 0.9007, 0.1216, 0.6404], ["O", 0.1082, 0.0952, 0.4421], ["O", 0.4526, 0.6614, 0.4931], ["Si", 0.3653, 0.6576, 0.659], ["Si", 0.9546, 0.6509, 0.5873], ["O", 0.9098, 0.0655, 0.8868], ["Si", 0.7015, 0.1054, 0.4777], ["O", 0.9015, 0.8979, 0.4211], ["O", 0.841, 0.7413, 0.5826], ["O", 0.0948, 0.2384, 0.6696], ["O", 0.7799, 0.9156, 0.6344], ["O", 0.4391, 0.913, 0.5311], ["O", 0.6811, 0.5091, 0.751], ["Si", 0.2535, 0.3767, 0.5108], ["O", 0.6359, 0.0934, 0.4324], ["O", 0.6553, 0.4999, 0.5964], ["O", 0.4214, 0.9308, 0.4513], ["O", 0.7326, 0.3161, 0.705], ["O", 0.6076, 0.0584, 0.5103], ["O", 0.2104, 0.8518, 0.6789], ["Si", 0.1945, 0.3453, 0.6695], ["O", 0.1222, 0.6338, 0.8364], ["O", 0.4925, 0.491, 0.8938], ["Si", 0.4209, 0.7644, 0.8843], ["O", 0.9545, 0.5925, 0.6324], ["O", 0.6838, 0.0168, 0.899], ["Si", 0.3138, 0.6555, 0.5073], ["Si", 0.1055, 0.9554, 0.6872], ["Si", 0.3264, 0.2789, 0.5928], ["Si", 0.9695, 0.4819, 0.6639], ["Si", 0.2133, 0.755, 0.5889], ["O", 0.8354, 0.0076, 0.9591], ["O", 0.2469, 0.3591, 0.6238], ["O", 0.381, 0.9534, 0.7227], ["Si", 0.3197, 0.6484, 0.7489], ["O", 0.2405, 0.0016, 0.5003], ["O", 0.0629, 0.7774, 0.8985], ["O", 0.9439, 0.4701, 0.4737], ["O", 0.4317, 0.6719, 0.847], ["O", 0.531, 0.4776, 0.8142], ["O", 0.2879, 0.8187, 0.8868], ["O", 0.1103, 0.4641, 0.6778], ["Si", 0.558, 0.9616, 0.9143], ["O", 0.4569, 0.689, 0.9257], ["O", 0.6544, 0.88, 0.5662], ["O", 0.7415, 0.2447, 0.4714], ["O", 0.1187, 0.6342, 0.4396], ["O", 0.5404, 0.4844, 0.5275], ["O", 0.1861, 0.931, 0.9471], ["O", 0.8177, 0.0208, 0.483], ["O", 0.0914, 0.406, 0.8185], ["Si", 0.2503, 0.0218, 0.6159], ["Si", 0.5814, 0.2134, 0.5972], ["O", 0.2382, 0.2336, 0.8114], ["Si", 0.4414, 0.5261, 0.8494], ["O", 0.3331, 0.258, 0.9055], ["O", 0.4057, 0.3111, 0.9777], ["O", 0.9588, 0.9432, 0.6873], ["Si", 0.8049, 0.5621, 0.8956], ["O", 0.0721, 0.7353, 0.5831], ["O", 0.8003, 0.7793, 0.4764], ["Si", 0.668, 0.2008, 0.6839], ["Si", 0.6931, 0.3305, 0.9093], ["O", 0.4615, 0.0718, 0.9165], ["O", 0.2643, 0.521, 0.5011], ["O", 0.3029, 0.3074, 0.6997], ["O", 0.4624, 0.6278, 0.7591], ["Si", 0.1888, 0.5166, 0.8175], ["O", 0.073, 0.537, 0.9054], ["O", 0.8839, 0.4993, 0.7035], ["O", 0.019, 0.1538, 0.8194], ["O", 0.1338, 0.0325, 0.6459], ["O", 0.4676, 0.4414, 0.4558], ["O", 0.9798, 0.3755, 0.9643], ["O", 0.4658, 0.5694, 0.6401], ["O", 0.3397, 0.3349, 0.548], ["O", 0.4341, 0.1495, 0.8415], ["Si", 0.5643, 0.5799, 0.9257], ["Si", 0.4522, 0.19, 0.888], ["O", 0.773, 0.4242, 0.8815], ["O", 0.0967, 0.2325, 0.8795], ["O", 0.2725, 0.7786, 0.48], ["Si", 0.5616, 0.9787, 0.5481], ["Si", 0.9894, 0.2331, 0.6354], ["O", 0.5979, 0.6147, 0.975], ["Si", 0.801, 0.079, 0.9187], ["Si", 0.532, 0.5426, 0.4833], ["Si", 0.2881, 0.2941, 0.9505], ["O", 0.6464, 0.72, 0.6257], ["O", 0.5592, 0.8927, 0.9569], ["O", 0.5439, 0.0791, 0.5827], ["O", 0.0507, 0.1323, 0.5192], ["Si", 0.0395, 0.6496, 0.8759], ["O", 0.148, 0.9856, 0.7338], ["O", 0.4332, 0.7851, 0.6676], ["Si", 0.8993, 0.4585, 0.5193], ["Si", 0.8829, 0.8969, 0.4692], ["O", 0.5276, 0.2037, 0.6975]]}, "definitions": "The barrier for holes is the channel's valence edge less the insulator's, and that for electrons is the insulator's conduction edge less the channel's. By our own rule, the glass's valence edge passes over one filled level for every 20 anions, which in oxides usually puts it 0.2 to 0.7 eV under the highest, and with nitrogen can put it further. Its conduction edge passes over up to as many empty levels that are spread over fewer than ten atoms.", "run_times": ["r²SCAN and HSE06 on the channel's crystal in our DFT code (8 atoms): 49 s on 16 vCPUs (AMD EPYC).", "melt, quench and vibrations of the glass with PET-MAD, 6 runs (117 atoms): 2,438 to 2,602 s each on 4 vCPUs (AMD EPYC).", "r²SCAN relaxation of the glass in our DFT code, 6 runs (117 atoms): 114 to 294 s each on 16 vCPUs (AMD EPYC, Intel Xeon).", "levels of the glass in our DFT code, once with HSE06 and twice with dielectric-dependent PBE0, 6 runs (117 atoms): 205 to 374 s each on 16 vCPUs (AMD EPYC, Intel Xeon).", "melt and quench of the insulator on the channel with PET-MAD, 10 runs (241 atoms): 637 to 1,787 s each on 16 vCPUs (AMD EPYC, Intel Xeon).", "r²SCAN relaxation of the stack in our DFT code, 10 runs (241 atoms): 164 to 292 s each on 16 vCPUs (AMD EPYC, Intel Xeon)."]}